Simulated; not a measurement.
{"formula": "MgAg2Ga2", "space_group": "I4/mmm", "property": "optical response and colour of a metal", "method": {"name": "r²SCAN", "program": "dft", "known_error": "In our tests on 21 metals, its reflectance near 633 nm missed the measured one by 4 percentage points in the median, but by 19 to 28 in copper, TiN and AuAl₂, and in an earlier test by 38 in VN."}, "notes": ["The spectrum is that of independent particles, without local fields or spin–orbit coupling. The free electrons' damping isn't calculated, but taken as 0.1 eV. The transitions between bands are smeared by 0.1 eV, and their lifetimes, which would smooth peaks and dips, are left out.", "A reflectance is a flat surface's at normal incidence, and the colour is that of its mirror reflection in daylight. They and ε are means over polarisations. The film is free-standing and has that mean ε, and the sunlight is AM1.5G. The sphere is far smaller than the wavelength, and a value for a range is a mean over photon energy.", "r²SCAN puts the filled d bands of Ag too high, so any transitions from them begin too low, in a true metal by some tenths of an eV.", "The lowest plasmon is taken as the first energy at which ε₁ rises through zero with an ε₂ under 2, or under 5 if that zero is sharp. The strongest peak of energy loss can lie far higher. Over 8 eV ε₁ often grazes zero, so the plasmon can be many eV wide, and another zero could have counted. Its energy hasn't been tested against measurement."], "structure": {"cell": {"a": 3.727, "c": 13.438}, "sites": [["Mg", "2a", 0, 0, 0], ["Ag", "4e", 0, 0, 0.3986], ["Ga", "4d", 0, 0.5, 0.25]], "relaxed_in": "r²SCAN", "starting_structure": "a calculated one from the Alexandria database"}, "values": {"unscreened_plasma_energy_of_free_electrons_eV": 7.67, "least_unscreened_plasma_energy_over_polarisations_eV": 5.8, "polarisation_of_plasmon_and_onset": "across c", "lowest_plasmon_eV": 11.19, "interband_onset_eV": null, "reflectance_percent": {"450 nm": 77, "550 nm": 74, "633 nm": 77, "650 nm": 77}, "permittivity_at_633_nm": {"ε1": -19, "ε2": 19}, "interband_ε2": {"0.5 eV": 98, "0.75 eV": 59, "1 eV": 29, "1.25 eV": 15, "1.5 eV": 12, "2 eV": 17, "3 eV": 8.0, "5 eV": 2.6}, "plasmonic_quality_−ε1/ε2_at_633_nm": 0.99, "colour_CIELAB": {"L*": 89, "a*": 1, "b*": -2, "C*": 2}, "sunlight_absorbed_by_an_opaque_piece_percent": 21, "daylight_through_a_10_nm_film_percent": 20, "width_of_hyperbolic_range_eV": 0.15, "absorption_of_a_small_sphere_in_water_um2_per_um3": {"400 to 700 nm": 9.4, "700 to 1350 nm": 3.0}, "mean_interband_ε2_from_800_to_2500_nm": 38}, "ground_state": {"method": "r²SCAN", "program": "dft", "energy_above_hull_meV_per_atom": 105, "magnetic_order": "none"}, "notes_on_the_results": {"notes": ["The free electrons' plasma energy is 7.67 eV (8.5 across c and 5.8 along c). The plasmon is given for light polarised across c, where the crystal conducts best. With the transitions between bands, the lowest plasmon lies at 11.19 eV, where that polarisation's ε₁ rises through zero and ε₂, with the free electrons' part, is 0.98.", "Up to 8 eV, the mean ε₂ of the transitions between bands has a local peak of 25 at 1.8 eV. For light polarised across c, the ε₂ of the transitions between bands is already over 1 at 0.3 eV, the lowest energy that is looked at, so no onset is given. A clear window, in which it stays under 1 just above the plasmon, is looked for only where the plasmon lies under 5 eV.", "At 633 nm, by axis, ε is −25 + 14i across c and −6.7 + 29i along c. Depending on the polarisation, it reflects 83% across c and 64% along c, a contrast of 19 points.", "Between 0.5 and 5 eV, a small sphere of it in water absorbs with its most prominent peak at 4.88 eV, where its cross-section for each volume is 228 μm² per μm³ and ε is −3.5 + 1.9i for the polarisation that absorbs most. The sphere's plasmon needs ε₁ near −3.5 and a small ε₂.", "From 1.43 eV to 1.58 eV the crystal is hyperbolic: ε₁ is negative for one polarisation and positive for another, and in both larger in size than ε₂. The loss matters least at 1.52 eV, where ε is −37 + 15i across c and 17 + 14i along c. Its lower end is set by the positive ε₁, and just beyond it ε is 8.5 + 9.0i along c. Its upper end is set by the positive ε₁, and just beyond it ε is 22 + 22i along c."]}, "run_times": {"this_property": ["r²SCAN single point with independent-particle optics (5 atoms, 800 k-points, 400-point k-mesh for the optics, 67 bands, k·p interpolation between the k-points): 46 s on 4 vCPUs (Intel Xeon)."]}}